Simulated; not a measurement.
{"formula": "CrSnO(BO3)", "space_group": "Pnma", "property": "band gap", "method": {"name": "HSE06, without phonons or spin–orbit coupling, but for the values that name the coupling", "program": "dft", "known_error": "In our tests on 44 magnetic insulators of 3d metals, HSE06 missed the measured gap, mostly an edge of absorption, by 0.7 eV on average, and was usually too wide."}, "notes": ["HSE06's band edges were sought on its k-mesh, at points where the ground state's bands lie at or near their edges, and where its own levels pointed to a narrower gap. So a place that symmetry doesn't fix is usually taken from those bands, and is only rough.", "Excitations within a partly filled d shell can absorb light far below this gap.", "That is with the moments along c, and is only an estimate, since a magnet's band edges may be other states in the two methods.", "Coordinates of k are in the reciprocal axes of the conventional cell.", "The remaining notes are on the crystal's structure and ground state.", "r²SCAN+U can choose the wrong magnetic order, or give one to a crystal that really has none."], "values": {"band_gap_eV": 3.32, "gap_type": "indirect, but nearly direct", "valence_top_at": "near k = (0.08, 0.12, 0)", "conduction_bottom_at": "Γ", "least_direct_gap_eV": 3.33, "least_direct_gap_at": "Γ", "band_gap_with_spin_orbit_eV": 3.31, "sizes_of_the_largest_moments_within_atomic_spheres_μB": {"Cr": 2.42}}, "structure": {"cell": {"a": 7.255, "b": 5.869, "c": 7.888}, "sites": [["Cr", "4a", 0, 0, 0], ["Sn", "4c", 0.092, 0.25, 0.3607], ["B", "4c", 0.2792, 0.25, 0.7705], ["O", "4c", 0.1642, 0.25, 0.9091], ["O", "4c", 0.3978, 0.25, 0.3676], ["O", "8d", 0.162, 0.5469, 0.2012]], "relaxed_in": "r²SCAN+U (U = 1 eV on Cr)", "starting_structure": "a guess, made by putting other elements into another crystal's structure, and relaxing or resizing it with learned potentials"}, "ground_state": {"method": "r²SCAN+U", "program": "dft", "energy_above_hull_meV_per_atom": 0, "band_gap_eV": 2.53, "band_gap_with_spin_orbit_eV": 2.52, "magnetic_order": "antiferromagnetic"}, "notes_on_the_results": {"notes": ["At their nearest, the two edges' k-points lie 0.14 Å⁻¹ apart.", "The gap with spin–orbit coupling is HSE06's, less the 0.01 eV that the coupling takes from the gap in r²SCAN+U on this structure."]}, "run_times": {"this_property": ["HSE06 single point with band energies (28 atoms, 36 k-points, bands at 8 k-points, spin-polarised): 2.2 min on 16 vCPUs (AMD EPYC)."]}}